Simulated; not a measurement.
{"formula": "Sr2CuGaO3S", "space_group": "P4/nmm", "property": "point defect", "of": {"defect": "La on Sr's site", "site": ["Sr", "2c", 0.25, 0.25, 0.1843]}, "method": {"name": "HSE06 supercell at one k-point, with the atoms held where r²SCAN left them after a search in PBEsol, and corrected for its size", "program": "VASP 6.6.1, with our DFT code for the band gap and the permittivities, and pydefect 0.10.1 for the correction"}, "notes": ["Charges from +1 to −1 were calculated, in a supercell of 128 atoms whose images lie 10.9 Å apart. There, at one mean-value k-point, away from Γ, VASP relaxed eleven defect structures with PBEsol, and then, with r²SCAN, the best at each charge that the defect held. A relaxation stops, often at its first step in the second functional, once it is predicted to gain under 4 meV more in the first or 8 meV in the second, and that gain is counted. One that runs out of steps may have up to 50 meV left. The size correction (after Kumagai and Oba) uses a static permittivity of 13.2 to 16.0 by axis. Of two sites it is on the one that is lowest at a charge of +1, by 0.08 eV in PBEsol. Its other charges were started only there, and on another site its levels may differ.", "Only the nearest neighbours are listed, so longer bonds may be left out.", "A shallow level's depth isn't the hybrid's own, since the model takes its mass and permittivity from the study in r²SCAN.", "The remaining notes are on the crystal's structure and ground state.", "r²SCAN puts Cu's and Ag's filled d levels too high, so such a compound's gap is typically 0.8 to 1.5 eV too narrow, and can close."], "caution": "Some of these results are doubtful; see the notes after them.", "structure": {"origin_choice": 2, "cell": {"a": 3.858, "c": 15.749}, "sites": [["Sr", "2c", 0.25, 0.25, 0.1843], ["Sr", "2c", 0.25, 0.25, 0.4133], ["Cu", "2a", 0.75, 0.25, 0], ["Ga", "2c", 0.25, 0.25, 0.6884], ["O", "2c", 0.25, 0.25, 0.5693], ["O", "4f", 0.75, 0.25, 0.2884], ["S", "2c", 0.25, 0.25, 0.9099]], "relaxed_in": "r²SCAN", "starting_structure": "a calculated one from the Materials Project"}, "values": {"host_band_gap_eV": 2.06, "stable_charges": [1, 0], "transition_levels": [{"charges": "+1/0", "above_valence_band_eV": 2.04, "below_conduction_band_eV": 0.02, "kind": "shallow donor"}]}, "ground_state": {"method": "r²SCAN", "program": "our DFT code", "energy_above_hull_meV_per_atom": 15, "magnetic_order": "none"}, "notes_on_the_results": {"notes": ["VASP then ran HSE06 on two of the defect's structures and on the perfect cell, with the atoms held. Those are the states that were stable in r²SCAN or might become so, with any other spin that lay lowest in PBEsol but that neither of the two could hold, and the hybrid hasn't tested any other charge. The valence-band top is the perfect cell's highest level, moved by r²SCAN's step from its k-point to the true top, and the gap of 2.1 eV is HSE06's by our DFT code.", "As the Fermi level rises through the gap, the defect's charge goes from +1 to 0. (+1/0) is shallow: no deeper state of its electron was found, and a hydrogen-like model with a calculated band mass of 0.31 free-electron masses binds it by roughly 0.019 eV. No negative state was found to be stable in the gap.", "Counting from the valence-band top, the study from r²SCAN's energies, in the same gap, has (+1/0) shallow, about 0.019 eV from the conduction-band bottom by a hydrogen-like model.", "At a charge of +1, it has 4 O at 2.44 Å and 4 S at 3.08 Å, where Sr had 4 O at 2.53 Å and 4 S at 3.11 Å.", "In HSE06 some of the charge is in a band at a charge of 0, so that state is left out.", "Where La has a partly filled d or f shell, its levels are less sure, since its structures and spins come from semilocal functionals, and a hybrid too can misplace such a shell. At a charge of −1 the extra electrons spread widely from each of the search's usual starting structures that settled in PBEsol, whose conduction band lies too low. So four distorted starting structures were relaxed again at a k-point where that band lies 1.00 eV higher. None gave a settled structure with those electrons localised in the gap. A DX centre isn't ruled out.", "These further numbers aren't settled. A state at a charge of 0 isn't counted, since some of the charge is in a band. If it is counted, then by HSE06's own states, at +1 and 0, (+1/0) lies 0.31 eV inside the conduction band. The energy of so spread an electron depends on the cell. At its one k-point, the perfect crystal's lowest empty level lies 0.50 eV above the conduction-band bottom, and the electron gains up to 0.07 eV by exchange with itself."], "on_the_method": {"known_error": "Twenty donors' levels were 0.13 eV from measured ones on average, but the eight deeper than 0.1 eV were 0.3 off and the worst 1.2."}}, "run_times": {"this_property": ["Our DFT code, r²SCAN single point (16 atoms, 36 k-points): 10 s on 4 vCPUs (AMD EPYC).", "Our DFT code, HSE06 single point (16 atoms, 98 k-points): 77 s on 16 vCPUs (AMD EPYC).", "Our DFT code, r²SCAN single point with band energies (16 atoms, 98 k-points, bands at 4 k-points): 14 s on 4 vCPUs (AMD EPYC).", "Our DFT code, r²SCAN DFPT Γ-point phonons, permittivity and Born charges with their ground state (16 atoms, 98 k-points, further k-points of its own for the field's response): 64 s on 16 vCPUs (AMD EPYC).", "pydefect, finite-size charge corrections, 12 runs: 2 to 3 s each on 4 vCPUs (AMD EPYC), summing to 28 s.", "Its runs, timed or not, include those on the perfect crystal, and the semilocal search for the defect's structures."]}}